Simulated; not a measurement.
{"title": "The resistivity that dilute Bi adds to Nb", "method": "Plane-wave PAW DFT in our DFT code, at 570 eV with a Fermi–Dirac smearing of 0.1 eV. In a small cell of 64 sites, r²SCAN relaxed each defect from one or more shaken starts with no symmetry, and the lowest end was searched for lower electronic and magnetic states in each functional but LAK, which is run without spin, and only where r²SCAN finds no moment. A moment that gains under 0.01 eV is dropped. That form, and up to two within 0.2 eV of it, were then relaxed with their symmetry held in a large cell of 216 sites at the crystal's own lattice, which chose between them. The resistivity is that of a lone defect in the infinite metal, to all orders in the large cell's self-consistent potential (on 4×4×4 k-points), and is averaged over its equivalent sites and orientations. One at.% is one defect for each 100 of the crystal's atoms. PBEsol, RPBE and LAK take the same structure, scaled to their own volume of the crystal. It's the cold, dilute limit, with no phonons, clusters or Kondo effect, and with no spin–orbit coupling unless that is named.", "our tests": "In our r²SCAN tests on about ten symmetric defects in six good metals, a denser mesh or a smearing of 0.04 eV changed the resistivity by at most 2%, and a cell of half the size by at most 4% (or 5% for one very weak scatterer). On 28 impurities' places, about twice as many fresh starts of the same kinds found nothing lower by more than about 0.01 eV, but other kinds of start often did. The functionals' spread is no bound on the error. Where H, B, C, N, O, F, P, S, Cl or Ar stands for a host atom, it was also searched from farther off that site. That found a lower form or pair at about one site in five, as their records say. Other guests had that search only in a few roomy hosts. About 600 of the searched sites also had a wider search in VASP, which led to a still lower form or pair at about 4% of them, so some of the rest probably have one too.", "lab check": "This method passed its lab check on elemental metals. The main method differed from the measured residual resistivities of 67 solutes and vacancies, in 12 elemental metals, by 30% on average, where our limit for passing is 35%. The 6 vacancies were off by a factor of 1.6 on average (5 too high), and the 12 solutes in cobalt by a factor of 1.6 on average (11 too low). The worst was a magnetic solute, too low by a factor of 4.9 in r²SCAN, but within a quarter in three other functionals. The main method differed from 6 less certain values, among them Ru's only two, by a factor of 2.3 on average. We found no measurement for Rh, Ir or a compound.", "host": {"formula": "Nb", "structure": "bcc", "space group": "Im-3m (229)", "a, b and c in r²SCAN, Å": [3.304, 3.304, 3.304]}, "defects": [{"defect": "Bi on the Nb site", "the added resistivity in the dilute limit, in µΩ·cm per at.%, as a mean over directions": {"r²SCAN": 6.32, "PBEsol": 6.07, "RPBE": 6.32, "LAK": 6.86}, "the methods' range, as % of their mean": 12, "that resistivity from the small cell, in r²SCAN": {"relaxed": 6.25, "with the host's atoms left on their sites": 4.82, "relaxed, with spin–orbit coupling": 6.27}, "the relaxed defect, in r²SCAN": {"nearest atoms' distances from it, Å (and those of their sites in the perfect crystal)": ["8 Nb at 2.98 (2.86)", "6 Nb at 3.31 (3.30)"], "largest move of a host atom, Å": 0.11, "swelling of the crystal at a fixed number of sites, Å³, from the stress": 6.3, "Bader charge, e": -0.93}, "search": {"starts": 1}}], "series": ["The resistivity of Bi in place of an atom in conductors for wiring", "The resistivity of foreign atoms on the Nb site of Nb"], "structures, in r²SCAN": {"crystal": {"primitive vectors, Å": [[-1.6522, 1.6522, 1.6522], [1.6522, -1.6522, 1.6522], [1.6522, 1.6522, -1.6522]], "atoms, Å": ["Nb 0 0 0"], "supercell, in primitive vectors": [[6, 0, 0], [0, 6, 0], [0, 0, 6]]}, "Bi on the Nb site": {"place in the crystal, Å": [0.0, 0.0, 0.0], "nearest atoms, from there": ["Bi 0 0 0", "Nb 1.718 1.718 -1.718", "Nb -1.718 -1.718 1.718", "Nb 1.718 -1.718 1.718", "Nb -1.718 1.718 -1.718", "Nb -1.718 1.718 1.718", "Nb 1.718 1.718 1.718", "Nb 1.718 -1.718 -1.718", "Nb -1.718 -1.718 -1.718", "Nb 3.314 0 0", "Nb -3.314 0 0", "Nb 0 3.314 0", "Nb 0 0 3.314", "Nb 0 -3.314 0", "Nb 0 0 -3.314", "Nb 0 -3.316 3.316", "Nb 0 3.316 -3.316", "Nb -3.316 0 3.316", "Nb 3.316 3.316 0", "Nb 3.316 0 3.316", "Nb -3.316 3.316 0", "Nb 0 3.316 3.316", "Nb 0 -3.316 -3.316", "Nb 3.316 0 -3.316", "Nb 3.316 -3.316 0", "Nb -3.316 0 -3.316", "Nb -3.316 -3.316 0"]}}, "run_times": ["r²SCAN relaxation of the perfect crystal in our DFT code (1 atoms): 4 s on 8 vCPUs (AMD EPYC).", "r²SCAN relaxations from several starts, without symmetry, in our DFT code (64 atoms): 939 s on 16 vCPUs (Intel Xeon).", "r²SCAN search for lower electronic states in our DFT code (64 atoms): 794 s on 16 vCPUs (Intel Xeon 6975P-C).", "PBEsol stresses of the perfect crystal, for its volume, in our DFT code (1 atoms): 7 s on 8 vCPUs (AMD EPYC).", "PBEsol search for lower electronic states in our DFT code (64 atoms): 283 s on 16 vCPUs (AMD EPYC 9755).", "RPBE stresses of the perfect crystal, for its volume, in our DFT code (1 atoms): 7 s on 8 vCPUs (AMD EPYC).", "RPBE search for lower electronic states in our DFT code (64 atoms): 343 s on 16 vCPUs (AMD EPYC 9755).", "r²SCAN relaxation in our DFT code (216 atoms): 270 s on 16 vCPUs (Intel Xeon 6975P-C).", "r²SCAN residual resistivity in our DFT code, 3 runs (64 to 216 atoms): 44 to 933 s each on 16 vCPUs (AMD EPYC, Intel Xeon, Intel Xeon Platinum 8375C).", "PBEsol residual resistivity in our DFT code (216 atoms): 329 s on 16 vCPUs (AMD EPYC).", "RPBE residual resistivity in our DFT code (216 atoms): 857 s on 16 vCPUs (Intel Xeon).", "LAK stresses of the perfect crystal, for its volume, in our DFT code (1 atoms): 10 s on 8 vCPUs (AMD EPYC).", "LAK residual resistivity in our DFT code (216 atoms): 964 s on 16 vCPUs (AMD EPYC 9755).", "r²SCAN+SOC residual resistivity in our DFT code (64 atoms): 535 s on 16 vCPUs (AMD EPYC).", "r²SCAN single point on the perfect supercell in our DFT code, 2 runs (64 to 216 atoms): 40 to 60 s each on 16 vCPUs (AMD EPYC, Intel Xeon).", "PBEsol single point on the perfect supercell in our DFT code (216 atoms): 57 s on 16 vCPUs (AMD EPYC).", "RPBE single point on the perfect supercell in our DFT code (216 atoms): 57 s on 16 vCPUs (AMD EPYC).", "r²SCAN stresses of the perfect crystal, for its volume, in our DFT code (1 atoms): 8 s on 8 vCPUs (AMD EPYC)."]}